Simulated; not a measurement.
{"formula": "LaPdPO", "space_group": "P4/nmm", "property": "relaxed structure and formation energy", "method": {"name": "r²SCAN", "program": "dft", "known_error": "On compounds other than oxides and halides in our tests, it missed measured formation enthalpies by 0.06 eV per atom and volumes by 1.6% on average. Its competing phases and elements may have used any of our builds. Put on one zero, their energies agreed within 0.13 meV per atom in nine of ten, but about one magnetic run in fifty ended in another state."}, "notes": ["A learned potential took the relaxation's first steps, and DFT finished it. No distortion of lower symmetry was looked for, except any that an order of spins or orbitals brings, so the crystal may be unstable against one.", "The hull is built from a list of measured and predicted phases of these elements, in the same method. Most of those were relaxed by a learned potential and then loosely by DFT, which in a few left the potential's cell as it was.", "In our tests the cohesive energies of 22 transition metals missed by 0.4 eV per atom on average, and a compound carries its elements' errors in proportion.", "The states at the Fermi level are averaged over about 0.1 eV.", "Our list of phases has no other structure of this formula, so none was compared."], "values": {"formation_energy_eV_per_atom": -2.098, "energy_above_hull_meV_per_atom": 15, "cohesive_energy_eV_per_atom": 5.66, "band_gap_eV": 0.0, "states_at_fermi_level_per_eV_per_atom": 0.34, "unenhanced_sommerfeld_coefficient_mJ_per_K2_per_mol_of_atoms": 0.8, "density_g_per_cm3": 6.76, "volume_Å3_per_atom": 17.95, "magnetic_order": "none", "dimensions_of_bonding": 3, "is_polar": false, "nearest_neighbours_Å": {"La–O": 2.39, "Pd–P": 2.4}, "neighbours": {"La": "4 O at 2.39 Å and 4 P at 3.43 Å", "Pd": "4 P at 2.40 Å and 4 Pd at 2.94 Å [PdP₄ tetrahedron, angles 104 to 120°]", "P": "4 Pd at 2.40 Å and 4 La at 3.43 Å", "O": "4 La at 2.39 Å"}, "shortest_distances_of_other_pairs_Å": {"La–Pd": 3.62, "La–La": 3.77}, "lowest_mixture_of_other_formulas": [{"formula": "La2Pd4P3", "space_group": "I-4m2", "share_of_atoms": 0.553, "formation_energy_eV_per_atom": -1.188, "structure_is_by_analogy": true}, {"formula": "La3O3(PO4)", "space_group": "C2/m", "share_of_atoms": 0.338, "formation_energy_eV_per_atom": -3.499, "structure_is_from": "the Materials Project"}, {"formula": "La4P3O4", "space_group": "Amm2", "share_of_atoms": 0.097, "formation_energy_eV_per_atom": -2.768, "structure_is_by_analogy": true}, {"formula": "PdP2", "space_group": "C2/c", "share_of_atoms": 0.013, "formation_energy_eV_per_atom": -0.497, "structure_is_from": "the Materials Project"}], "energy_above_that_mixture_meV_per_atom": 15}, "structure": {"origin_choice": 2, "cell": {"a": 4.163, "c": 8.285}, "sites": [["La", "2c", 0.25, 0.25, 0.3577], ["Pd", "2a", 0.75, 0.25, 0], ["P", "2c", 0.25, 0.25, 0.8559], ["O", "2b", 0.75, 0.25, 0.5]], "relaxed_in": "r²SCAN", "before_relaxation": {"source": "a calculated one from the Open Quantum Materials Database", "space_group": "P4/nmm", "origin_choice": 2, "cell": {"a": 4.162, "c": 8.26}, "sites": [["La", "2c", 0.25, 0.25, 0.3572], ["Pd", "2a", 0.75, 0.25, 0], ["P", "2c", 0.25, 0.25, 0.8525], ["O", "2b", 0.75, 0.25, 0.5]]}}, "notes_on_the_results": {"notes": ["Through its 4 P and 4 O, La shares faces with 4 La, edges with 4 La and 4 Pd, and corners with 4 La and 8 Pd. Through its 4 P, Pd shares edges with 4 La and 4 Pd, and corners with 8 La and 4 Pd (Pd–P–Pd 120°).", "The formation energy is relative to double hcp La, fcc Pd (ferromagnetic in r²SCAN, unlike the real metal; the moments lower that metal by about 10 meV per Pd atom), black P (measured enthalpies usually start from red P or else from white P, which lies higher) and O₂ molecules.", "The relaxed crystal is itself among the listed phases, one from OQMD.", "No lower state came from starting with parallel or opposed spins."]}, "run_times": {"relaxation_and_ground_state": ["The learned potential PET-MAD, first guess at the structure, which DFT may not use (8 atoms): 11 s on 4 vCPUs (AMD EPYC).", "r²SCAN single point, 10 runs: from 7 s (8 atoms, 288 k-points, light settings) to 17 s (16 atoms, 144 k-points, spin-polarised, light settings) on 4 vCPUs (AMD EPYC), summing to 1.9 min.", "r²SCAN single point, 2 runs (16 atoms, spin-polarised, light settings): 9 s (147 k-points) and 9 s (108 k-points) on 16 vCPUs (AMD EPYC).", "r²SCAN relaxation (8 atoms, 294 k-points, 6 steps): 14 s on 4 vCPUs (AMD EPYC).", "r²SCAN single point with band energies (8 atoms, 294 k-points, bands at 160 k-points): 15 s on 4 vCPUs (AMD EPYC).", "Together these used 15 vCPU-minutes."]}}